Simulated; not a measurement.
{"material": "P2₁2₁2 Pd₇Se₄(100) on Pm-3m VIr₃(100)", "family": "joints between two conductors", "design": {"substrate": "VIr3", "film": "Pd7Se4", "fit": 1}, "method": "One abrupt interface between two stoichiometric slabs in vacuum, at 0 K, with the film strained to the substrate. Indices are on the axes of each space group's standard setting. Each crystal was relaxed beforehand in r²SCAN+rVV10 in VASP. The learned potential PET-MAD ranked its faces and endings, and with D3 chose the arrangement, and but for magnetic metals and some other magnets set the film's thinning and inner displacements and each slab's far face, which DFT holds as they are. r²SCAN+rVV10 in our DFT code (PAW, 480 eV, dipole correction) relaxed up to 6 Å on each side of the interface, and the same atoms of each slab alone, for up to three pairs of endings. The values are those of the pair with the highest work of separation less the cost of its two cuts, which is the potential's less what the bare slabs gain in DFT.", "check_against_measurements": {"summary": "The works were compared with published values for 30 pairs. The 6 pairs of solid elements, whose values rest on estimated surface energies, were 0.27 J/m² off (root mean square), but the 24 of a metal on a carbide, nitride or boride, mostly measured as liquid drops and then raised by 28% (the median by which the solid metals' calculated surface energies exceed their liquids' measured surface tensions), were 1.3 J/m² too high on average, and their differences hardly beat predicting none (1.15 against 1.26 J/m²). The work functions of 41 faces, nearly all of elements, were 0.31 eV off, and 0.11 eV too low on average. Works between other compounds, and the distance, are unchecked. About a fifth of the library was added after this comparison: most of its magnets, ordered alloys and semimetals, every crystal of over 24 atoms, and those with Pr, Nd or a noble gas.", "properties": {"work of separation": {"bar": "missed, with an error in a change of 1.18 J/m², against a bar of 0.45 and 1.44 for predicting no change", "least_change_taken_as_resolved": "1.45 J/m²"}, "contact potential": {"bar": "missed, with an error in a change of 0.41 eV, against a bar of 0.30 and 0.82 for predicting no change", "least_change_taken_as_resolved": "0.45 eV"}}}, "warnings": ["Nothing tests how far the two crystals would react in time, or whether this interface could be grown. Other faces, endings or oxygen contents can give very different values."], "caution": "Some of these results are doubtful; see the notes after them.", "substrate": {"formula": "VIr3", "space_group": "Pm-3m", "lattice_lengths_A": [3.8, 3.8, 3.8], "face": "(100)", "cells_in_the_ending": 1, "outer_planes_before_relaxing": "VIr, Ir₂ at 1.9 Å", "on_the_relaxed_bare_face": "each element's outermost atom lies at a depth of 0.0 Å for Ir and 0.1 Å for V", "bare_work_function_eV": 5.25}, "film": {"formula": "Pd7Se4", "space_group": "P2_12_12", "lattice_lengths_A": [6.988, 10.298, 5.315], "face": "(100)", "cells_in_the_ending": 1, "outer_planes_before_relaxing": "Pd, PdSe at 0.9 Å, Pd₂ at 1.4 Å, PdSe₂ at 2.2 Å", "on_the_relaxed_bare_face": "each element's outermost atom lies at a depth of 0.0 Å for Se and 0.2 Å for Pd", "note": "The lattice lengths are the unstrained crystal's, and the bare levels the strained film's.", "bare_work_function_eV": 5.1}, "fit": "1 cell of Pd₇Se₄(100) on 4 of VIr₃(100), with [001] along [011], in 57.7 Å² and 108 atoms; the film is strained by +4.4% and +1.1% in the plane and −3.9% along its normal", "values": {"work_of_separation_J_per_m2": 3.86, "shortest_distance_across_A": 2.42, "contact_potential_eV": -0.15}, "standard_errors": {"work_of_separation_J_per_m2": 0.01, "shortest_distance_across_A": 0.02}, "definitions": {"work_of_separation_J_per_m2": "The energy to part the interface into two relaxed slabs, with the film still strained.", "shortest_distance_across_A": "The shortest distance between an atom of the substrate and one of the film.", "contact_potential_eV": "The film's work function less the substrate's, on the bare faces that join.", "standard_errors": "Rough allowances for tied endings, a field in a slab, charge in r²SCAN's bands or a semimetal's gap on the k-mesh. They aren't statistical, and leave out the method's own error."}, "search": ["the learned potential PET-MAD, with D3's dispersion, relaxed 48 placings of 6 pairs of endings, and has a work of separation of 4.06 J/m² for this one", "VIr₃ ends, before relaxing and in one cell of its face, in VIr, Ir₂ at 1.9 Å", "Pd₇Se₄ ends, before relaxing and in one cell of its face, in Pd, PdSe at 0.9 Å, Pd₂ at 1.4 Å, PdSe₂ at 2.2 Å", "Pd₇Se₄ is chiral, and the search may have laid it in either hand"], "other_endings": ["in the same DFT with Pd₇Se₄ ending in PdSe, Pd₂ at 0.6 Å, PdSe₂ at 1.3 Å, Pd₂ at 2.1 Å, which ranks 0.06 J/m² behind: contact potential −0.14 eV and work of separation 3.85 J/m², with a bare work function of 5.10 eV for Pd₇Se₄ and Se–V nearest across (its joined cell's furthest atom, of Pd, moved 1.26 Å; less sure, for a rearranged joined cell)", "in the same DFT with Pd₇Se₄ ending in Se, Pd₂ at 0.5 Å, PdSe₂ at 1.2 Å, Pd₂ at 2.0 Å, which ranks 0.21 J/m² behind: contact potential −0.02 eV and work of separation 3.68 J/m², with a bare work function of 5.22 eV for Pd₇Se₄ and Se–Ir nearest across (its joined cell's furthest atom, of Pd, moved 2.14 Å; less sure, for a rearranged joined cell)", "another pair of endings ties with the first, in this ranking or in the potential's alone, so its values could have come first"], "bonding": "shortest distance across 2.42 Å (Se–Ir, the film's atom first); contacts within 1.17 times their covalent radii and 0.7 Å of both atoms' shortest: Se–Ir 3.5 per nm² at 2.42–2.99 Å, Pd–V 17.3 per nm² at 2.52–2.96 Å, Pd–Ir 17.3 per nm² at 2.59–2.80 Å, Se–V 1.7 per nm² at 2.97 Å", "structure": {"cell_A": [[3.8, 3.8, 0.0], [-7.599, 7.599, 0.0], [0.0, 0.0, 40.32]], "symbols": "Ir Ir V Ir Ir Ir V Ir Ir Ir V Ir Ir Ir V Ir Ir Ir V Ir Ir Ir V Ir Ir Ir V Ir Ir Ir V Ir Ir Ir V Ir Ir Ir V Ir Ir Ir V Ir Ir Ir V Ir Ir Ir V Ir Ir Ir V Ir Ir Ir V Ir Ir Ir V Ir Se Pd Pd Pd Se Se Pd Pd Se Pd Pd Se Pd Pd Pd Se Se Pd Pd Se Pd Pd Se Pd Pd Pd Se Se Pd Pd Se Pd Pd Se Pd Pd Pd Se Se Pd Pd Se Pd Pd", "substrate_atoms": 64, "positions_from_the_learned_potential_A": [[-3.8, 5.7, 6.56], [-1.89, 3.8, 6.56], [-3.79, 3.8, 8.28], [-1.9, 5.7, 8.34], [-3.8, 5.7, 10.27], [-1.9, 3.8, 10.27], [-3.8, 3.8, 12.14], [-1.9, 5.7, 12.14], [-3.8, 5.7, 14.04], [-1.9, 3.8, 14.04], [0.0, 7.59, 15.91], [-1.9, 5.69, 15.93], [-3.8, 5.73, 17.84], [-1.89, 3.83, 17.88], [-3.82, 3.85, 19.6], [-1.91, 5.74, 19.77], [-3.8, 9.5, 6.56], [-1.89, 7.6, 6.56], [-3.79, 7.6, 8.28], [-1.9, 9.5, 8.34], [-3.8, 9.5, 10.27], [-1.9, 7.6, 10.27], [-3.8, 7.6, 12.14], [-5.7, 5.7, 12.14], [-3.8, 9.5, 14.04], [-1.9, 7.6, 14.04], [-3.8, 7.59, 15.86], [-1.92, 9.5, 15.95], [-3.81, 9.49, 17.88], [-1.89, 7.59, 17.84], [-3.85, 7.54, 19.73], [-1.89, 9.47, 19.7], [0.0, 1.9, 6.56], [-5.69, 7.6, 6.56], [-7.59, 7.6, 8.28], [1.9, 1.9, 8.34], [0.0, 1.9, 10.27], [-5.7, 7.6, 10.27], [0.0, 0.0, 12.14], [1.9, 1.9, 12.14], [0.0, 1.9, 14.04], [-5.7, 7.6, 14.04], [-3.8, 11.4, 15.91], [1.9, 1.9, 15.94], [0.02, 1.91, 17.88], [-5.69, 7.62, 17.85], [-7.56, 7.58, 19.57], [-5.69, 9.48, 19.85], [0.0, 5.7, 6.56], [1.91, 3.8, 6.56], [0.0, 3.8, 8.28], [1.9, 5.7, 8.34], [0.0, 5.7, 10.27], [1.9, 3.8, 10.27], [0.0, 3.8, 12.14], [1.9, 5.7, 12.14], [0.0, 5.7, 14.04], [1.9, 3.8, 14.04], [0.01, 3.81, 15.88], [-1.89, 1.9, 15.96], [-0.0, 5.69, 17.86], [1.88, 3.78, 17.88], [0.03, 3.85, 19.75], [1.89, 5.7, 19.66], [-2.72, 9.36, 33.76], [-4.14, 5.49, 33.23], [0.18, 3.59, 32.88], [3.29, 3.3, 32.66], [1.31, 1.4, 32.83], [-1.65, 5.47, 33.07], [-3.91, 7.98, 32.2], [-2.32, 3.43, 31.94], [1.62, 4.89, 31.42], [-1.29, 7.4, 31.57], [0.17, 1.32, 30.64], [-4.68, 6.04, 30.73], [-3.26, 9.79, 30.27], [-0.23, 4.01, 29.99], [-3.16, 4.44, 29.44], [-1.32, 6.26, 29.42], [-5.47, 9.49, 29.39], [-3.59, 7.35, 28.87], [2.22, 4.16, 28.61], [-1.42, 2.77, 28.26], [-6.33, 7.56, 28.19], [0.09, 6.32, 27.35], [-2.75, 9.06, 27.28], [-4.14, 5.37, 26.93], [0.29, 3.56, 26.66], [-4.39, 10.71, 26.1], [-6.29, 8.85, 26.04], [-1.9, 5.67, 26.18], [-4.02, 7.81, 25.55], [-2.13, 3.45, 25.26], [1.64, 4.83, 25.04], [-1.3, 7.6, 24.81], [0.01, 1.11, 23.87], [-4.86, 6.1, 23.94], [-3.4, 9.63, 23.57], [0.12, 3.89, 23.43], [-3.78, 5.53, 21.69], [-1.7, 5.75, 23.18], [-5.58, 9.46, 22.66], [-2.24, 7.79, 21.7], [2.33, 3.97, 21.62], [-1.27, 2.7, 21.84], [-6.03, 7.37, 21.62], [0.07, 6.03, 21.57]], "relaxed_positions_A": [[-3.8, 5.7, 6.56], [-1.89, 3.8, 6.56], [-3.79, 3.8, 8.28], [-1.9, 5.7, 8.34], [-3.8, 5.7, 10.27], [-1.9, 3.8, 10.27], [-3.8, 3.8, 12.14], [-1.9, 5.7, 12.14], [-3.8, 5.7, 14.04], [-1.9, 3.8, 14.04], [0.0, 7.61, 15.89], [-1.89, 5.7, 15.93], [-3.8, 5.72, 17.82], [-1.89, 3.83, 17.88], [-3.84, 3.86, 19.64], [-1.94, 5.74, 19.75], [-3.8, 9.5, 6.56], [-1.89, 7.6, 6.56], [-3.79, 7.6, 8.28], [-1.9, 9.5, 8.34], [-3.8, 9.5, 10.27], [-1.9, 7.6, 10.27], [-3.8, 7.6, 12.14], [-5.7, 5.7, 12.14], [-3.8, 9.5, 14.04], [-1.9, 7.6, 14.04], [-3.8, 7.6, 15.87], [-1.92, 9.49, 15.93], [-3.81, 9.5, 17.86], [-1.89, 7.59, 17.84], [-3.85, 7.59, 19.71], [-1.87, 9.48, 19.68], [0.0, 1.9, 6.56], [-5.69, 7.6, 6.56], [-7.59, 7.6, 8.28], [1.9, 1.9, 8.34], [0.0, 1.9, 10.27], [-5.7, 7.6, 10.27], [0.0, 0.0, 12.14], [1.9, 1.9, 12.14], [0.0, 1.9, 14.04], [-5.7, 7.6, 14.04], [-3.79, 11.4, 15.89], [1.9, 1.91, 15.93], [0.02, 1.91, 17.86], [-5.7, 7.6, 17.83], [-7.57, 7.56, 19.59], [-5.69, 9.48, 19.76], [0.0, 5.7, 6.56], [1.91, 3.8, 6.56], [0.0, 3.8, 8.28], [1.9, 5.7, 8.34], [0.0, 5.7, 10.27], [1.9, 3.8, 10.27], [0.0, 3.8, 12.14], [1.9, 5.7, 12.14], [0.0, 5.7, 14.04], [1.9, 3.8, 14.04], [-0.0, 3.8, 15.89], [-1.89, 1.91, 15.95], [0.01, 5.71, 17.88], [1.89, 3.8, 17.88], [0.02, 3.83, 19.69], [1.92, 5.71, 19.68], [-2.72, 9.29, 33.82], [-4.15, 5.42, 33.29], [0.18, 3.52, 32.94], [3.28, 3.24, 32.72], [1.31, 1.33, 32.89], [-1.65, 5.4, 33.13], [-3.92, 7.91, 32.26], [-2.33, 3.36, 32.0], [1.61, 4.82, 31.48], [-1.29, 7.34, 31.63], [0.16, 1.25, 30.7], [-4.69, 5.97, 30.79], [-3.26, 9.72, 30.33], [-0.24, 3.95, 30.05], [-3.17, 4.38, 29.5], [-1.33, 6.19, 29.48], [-5.48, 9.42, 29.45], [-3.59, 7.29, 28.93], [2.21, 4.09, 28.67], [-1.43, 2.71, 28.32], [-6.33, 7.49, 28.25], [0.09, 6.25, 27.41], [-2.76, 9.0, 27.34], [-4.14, 5.31, 26.99], [0.28, 3.49, 26.72], [-4.4, 10.66, 26.14], [-6.31, 8.78, 26.1], [-1.9, 5.6, 26.22], [-4.02, 7.77, 25.59], [-2.12, 3.35, 25.32], [1.59, 4.74, 25.06], [-1.32, 7.57, 24.88], [-0.02, 1.08, 23.91], [-4.86, 6.06, 23.97], [-3.38, 9.63, 23.58], [0.06, 3.81, 23.42], [-3.78, 5.62, 21.69], [-1.71, 5.76, 23.18], [-5.59, 9.42, 22.76], [-2.15, 7.77, 21.66], [2.28, 3.88, 21.61], [-1.38, 2.54, 21.96], [-6.02, 7.41, 21.58], [0.03, 5.92, 21.54]], "largest_force_eV_per_A": 0.03}, "notes_on_the_results": {"warnings": ["The joined cell has rearranged, moving an atom of Pd in Pd₇Se₄ by 1.8 Å, and another search could end elsewhere.", "Alone, the slab of Pd₇Se₄ has rearranged, moving an atom of Pd by 2.3 Å. Its bare levels are that slab's, and the work is measured against it."]}, "run_times": ["structure search with the learned potential PET-MAD and D3 (108 atoms): 243 s on 16 vCPUs (Intel Xeon).", "r²SCAN+rVV10 relaxation of a slab in our DFT code, 7 runs (44 to 108 atoms): 62 to 822 s each on 16 vCPUs (AMD EPYC, Intel Xeon).", "r²SCAN+rVV10 single point of a slab in our DFT code, 7 runs (44 to 108 atoms): 33 to 486 s each on 16 vCPUs (AMD EPYC, Intel Xeon)."]}